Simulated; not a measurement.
{"formula": "LaCF", "space_group": "C2/m", "property": "plasma frequency and Fermi velocity", "method": {"name": "r²SCAN", "program": "The DFT code and BoltzTraP2 26.3.1", "known_error": "In our tests on 28 metals, its plasma frequencies missed the measured ones by 13% in the median and were mostly too high, most of all in the magnets Fe and FeSn, at 1.7 and 2.6 times the measured."}, "notes": ["BoltzTraP2 interpolated the bands from 1566 irreducible k-points. The sums over the Fermi surface are at 300 K, without spin–orbit coupling. The plasma frequency is Drude's, unscreened. All electrons are taken to have one mean free path λ, which isn't calculated. Correlations that make electrons heavier are left out."], "structure": {"cell": {"a": 7.171, "b": 4.001, "c": 6.983, "beta": 96.69}, "sites": [["La", "4i", 0.1508, 0, 0.2327], ["C", "4i", 0.4299, 0, 0.0545], ["F", "4i", 0.1823, 0, 0.6037]], "relaxed_in": "r²SCAN", "starting_structure": "a calculated one from the Open Quantum Materials Database"}, "values": {"plasma_frequency_eV": 3.78, "rms_fermi_velocity_1e5_m_per_s": 5.96, "resistivity_times_mean_free_path_1e-16_ohm_m2": 22.1, "lowest_plasma_frequency_eV": 0.8, "highest_plasma_frequency_eV": 5.58, "resistivity_times_mean_free_path_along_best_axis_1e-16_ohm_m2": 10.7, "resistivity_times_mean_free_path_along_worst_axis_1e-16_ohm_m2": 248}, "ground_state": {"method": "r²SCAN", "program": "dft", "energy_above_hull_meV_per_atom": 0, "magnetic_order": "none"}, "notes_on_the_results": {"notes": ["The plasma frequency is 5.58 eV along a, 3.34 along b and 0.80 normal to the ab plane, with a root mean square of 3.78. On their own k-mesh, these sums have 0.26 states per eV and atom at the Fermi level.", "The resistivity times λ is 10.7 × 10⁻¹⁶ Ω m² along a, 26.2 along b and 248 normal to the ab plane, with a harmonic mean of 22.1."]}, "run_times": {"this_property": ["r²SCAN single point with band energies (6 atoms, 500 k-points, bands at 209 k-points): 16 s on 4 vCPUs (AMD EPYC).", "r²SCAN single point with band energies, 4 runs (6 atoms, 500 k-points): from 7 s (bands at 320 k-points) to 17 s (bands at 1,566 k-points) on 16 vCPUs (AMD EPYC), summing to 44 s.", "BoltzTraP2, band interpolation and Boltzmann transport, 3 runs (6 atoms, 2 bands): from 4 s (209 irreducible k-points) to 14 s (1,566 irreducible k-points) on 4 vCPUs (AMD EPYC), summing to 23 s.", "Together these used 14 vCPU-minutes."]}}